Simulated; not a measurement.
{"formula": "Er2Ru2O7", "space_group": "Fd-3m", "property": "Raman spectrum", "method": {"name": "harmonic modes at Γ, from force constants by displacements in r²SCAN", "program": "Our DFT code, with our own scripts for the modes and their symmetries", "known_error": "In our tests on 11 magnets with a gap, ten of them with a U, half of 62 measured Raman lines were met within 1.2%, and nine in ten within 3.8%."}, "notes": ["Only a few kinds of bond are examined in naming a mode's motion, so it may also stretch others.", "The magnetic order has less symmetry than the atoms, and the modes are averaged over its domains, so any splitting that it causes is left out.", "Scattering by magnons is left out.", "Our tests of these vibrations against measurement had no crystal with a partly filled 4f shell in the core.", "The remaining notes are on the crystal's structure and ground state.", "Er is calculated as trivalent, with its 4f electrons held in the core, so their moment and levels are left out. Its PAW file is pslibrary's, regenerated with an added f projector that was set by agreement with VASP.", "r²SCAN can choose the wrong magnetic order, or give one to a crystal that really has none."], "caution": "The crystal's structure or ground state is in some doubt; see the notes after the results.", "values": {"lines_allowed_by_symmetry": 6, "strongest_line_cm-1": null, "strongest_line_percent_of_area": null, "strongest_line_efficiency_1e-9_per_cm_per_sr": null, "total_efficiency_1e-9_per_cm_per_sr": null, "lines": [{"frequency_cm-1": 339, "symmetry": "T2g", "kinetic_energy_and_motion": "O 100%"}, {"frequency_cm-1": 378, "symmetry": "Eg", "kinetic_energy_and_motion": "O 100%"}, {"frequency_cm-1": 424, "symmetry": "T2g", "kinetic_energy_and_motion": "O 100%"}, {"frequency_cm-1": 517, "symmetry": "A1g", "kinetic_energy_and_motion": "O 100%"}, {"frequency_cm-1": 575, "symmetry": "T2g", "kinetic_energy_and_motion": "O 100%"}, {"frequency_cm-1": 712, "symmetry": "T2g", "kinetic_energy_and_motion": "O 100%; stretches Ru–O"}], "optical_modes_by_where_symmetry_allows_them": {"Raman": "A1g + Eg + 4T2g", "infrared": "7T1u", "neither Raman nor infrared": "3A2u + 3Eu + 2T1g + 4T2u"}}, "structure": {"origin_choice": 2, "cell": {"a": 10.08}, "sites": [["Er", "16c", 0, 0, 0], ["Ru", "16d", 0.5, 0.5, 0.5], ["O", "8a", 0.125, 0.125, 0.125], ["O", "48f", 0.4118, 0.125, 0.125]], "relaxed_in": "r²SCAN", "starting_structure": "a measured one from the Crystallography Open Database"}, "ground_state": {"method": "r²SCAN", "program": "our DFT code", "energy_above_hull_meV_per_atom": 0, "magnetic_order_without_4f_moments": "antiferromagnetic", "kind_of_order_is_decided_in_this_method": false}, "notes_on_the_results": {"notes": ["The lines' areas aren't calculated. Our DFT code gives a magnet's only in a GGA, and in PBEsol without a U this one has no gap, or almost none.", "A separate calculation of its harmonic spectrum, by frozen waves, found no imaginary mode at its own wavevectors.", "The remaining notes are on the crystal's structure and ground state.", "The magnetic order is undecided, since the states that were compared may fill their orbitals differently.", "In its magnetic order, a distortion shifts atoms by up to 0.02 Å, which is averaged out in the structure that is given.", "Without a U, the gap in r²SCAN of a compound with moments on an open d shell can be several times too narrow.", "The ground state leaves out spin–orbit coupling, which is strong on Ru, and can change or remove the moments, and with them the order and any gap."]}, "run_times": {"this_property": ["Our DFT code, r²SCAN finite-difference Γ-point phonons with their ground state (44 atoms, 72 k-points, spin-polarised): 1.9 h on 16 vCPUs (Intel Xeon).", "Our DFT code, PBEsol single point (44 atoms, 36 k-points, spin-polarised): 66 s on 4 vCPUs (Intel Xeon).", "Together these used 30 vCPU-hours."]}}